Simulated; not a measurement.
{"formula": "HfNbMo2", "space_group": "Fm-3m", "property": "Bader charges", "method": {"name": "r²SCAN, with Bader's analysis of the density", "program": "our DFT code", "known_error": "In our tests on over 100 crystals, our DFT code's and VASP's mean charges of an element differed by 0.01 e in the median, and by about 0.3 e at most, in perchlorates, where our DFT code's match a calculation with all the electrons."}, "notes": ["A Bader charge is not an oxidation state: in a salt it's usually smaller, and in an alloy it also counts how the atoms share the space.", "Our own script averages the atoms' charges, and gives any maximum of the density on a bond between two like atoms of a non-metal or metalloid to those atoms.", "Electrons between the atoms, as in an electride, count as an atom's unless the density has a maximum there.", "The values leave out spin–orbit coupling."], "structure": {"cell": {"a": 6.521}, "sites": [["Hf", "4a", 0, 0, 0], ["Nb", "4b", 0.5, 0.5, 0.5], ["Mo", "8c", 0.25, 0.25, 0.25]], "relaxed_in": "r²SCAN", "starting_structure": "a calculated one from the Alexandria database"}, "values": {"mean_charges_e": {"Hf": 1.07, "Nb": 0.52, "Mo": -0.79}, "mean_basin_volumes_Å3": {"Hf": 14.2, "Nb": 15.7, "Mo": 19.7}}, "ground_state": {"method": "r²SCAN", "program": "our DFT code", "energy_above_hull_meV_per_atom": 111, "magnetic_order": "none"}, "run_times": {"this_property": ["Our DFT code, r²SCAN single point with Bader charges (4 atoms, 15×15×15 k-mesh): 15 s on 4 vCPUs (Intel Xeon)."]}}